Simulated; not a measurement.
{"formula": "Am2AtBr3", "space_group": "P6_3mc", "property": "orbital make-up of the electronic states", "method": {"name": "r²SCAN+rVV10, with Löwdin's projections of the states", "program": "our DFT code", "known_error": "In our tests on 61 crystals, our DFT code and VASP agreed within 0.05 eV on a centre and 1 point on a share nine times in ten, but another choice of orbitals often changes a share by 10 to 60% of itself, and typically moves a centre by 0.1 eV, or by 0.3 for an early metal's d and 0.7 for a metal's p."}, "notes": ["Our DFT code projects the states on free atoms' orbitals, made orthogonal by Löwdin's method, and our own script averages over energy, so counts and shares are approximate.", "A shell's centre is the mean energy of the middle 80% of its filled states, over all its element's atoms, and its marks are the means around their 10% and 90% points. Its count includes its share of the bonds, so a formally empty shell has one too.", "Energies are from the valence-band top, and states are counted down to −12 eV, or −17 for Am 6d, At 6p and Br 4p. A shell may have gaps between its marks, so its centre is a mean and needn't be a level. Weight in a distant band can pull a mark far out, and the centre too.", "In reality the 5f states of Am are much changed by spin–orbit coupling and by correlation, which are left out, so their figures are only a rough guide.", "The shares of the highest filled and the lowest empty state are means over any states that are degenerate with them. Those within 0.3 eV can differ, since a flatter band nearby can outweigh that state.", "The rest of the states lies in shells that aren't named, such as most elements' outer s, or in no orbital, as between the atoms. Most metals' empty p shells aren't projected on, so their neighbours' counts and shares take in part of that weight.", "The d shell of Am is wide enough to take in part of the neighbours' states, so its weight in the filled states can be too high.", "These states are calculated without spin–orbit coupling, which would split At 6p and Br 4p.", "The remaining notes are on the crystal's structure and ground state.", "Nearly all the compounds of Am and At from which the hull is built are copies of like elements' compounds, so a missing competing phase is likelier than usual.", "Spin–orbit coupling, left out unless a result names it, is strong in At. In our r²SCAN tests it raised four astatides' formation energies by 0.2 eV per At atom, lowered KAtF₄'s by as much, and narrowed the astatides' gaps by up to 0.9 eV.", "A partly filled 5f shell has several states in r²SCAN, and a calculation can end in one that is up to 0.1 eV per atom above the lowest, with another gap and another ranking of the magnetic orders. In our tests against measurement, r²SCAN bound trivalent americium too weakly, by about 0.8 eV for each Am atom, and tetravalent by 0.4. So it can make americium divalent where it really isn't.", "The ground state's moments on americium are the spins alone, without the orbital moments that spin–orbit coupling brings. In trivalent americium, the usual kind, the orbital moment cancels the spin, so americium may really have no moment.", "r²SCAN puts the filled 5f levels of americium too high and the empty ones too low, so the real gap may be much wider than r²SCAN's, as it was by 1.5 to 2 eV in our tests of three dioxides.", "The ground state's two gaps alone don't show whether spin–orbit coupling has inverted the bands.", "With spin–orbit coupling a gap in r²SCAN+rVV10 is usually too narrow, unless the bands are inverted, so it needn't be nearer the real one than the gap without.", "r²SCAN+rVV10 can choose the wrong magnetic order, or give one to a crystal that really has none."], "caution": "The crystal's structure or ground state is in some doubt; see the notes after the results.", "structure": {"cell": {"a": 4.477, "c": 25.694}, "sites": [["Am", "2b", "1/3", "2/3", 0], ["Am", "2b", "1/3", "2/3", 0.266], ["At", "2b", "1/3", "2/3", 0.5802], ["Br", "2a", 0, 0, 0.2049], ["Br", "2a", 0, 0, 0.4404], ["Br", "2b", "1/3", "2/3", 0.8277]], "relaxed_in": "r²SCAN+rVV10", "starting_structure": "a guess, made by putting other elements into another crystal's structure, with its cell estimated from like compounds, by learned potentials and a fit to DFT's volumes"}, "values": {"filled_shells": {"Am 6d": {"electrons_per_atom": 1.3, "centre_eV": null, "lower_mark_eV": null, "upper_mark_eV": -2.6}, "Am 5f": {"electrons_per_atom": 7.0, "centre_eV": -0.39, "lower_mark_eV": -0.6, "upper_mark_eV": -0.2}, "At 6p": {"electrons_per_atom": 5.1, "centre_eV": -3.41, "lower_mark_eV": -4.5, "upper_mark_eV": -2.8}, "Br 4p": {"electrons_per_atom": 5.3, "centre_eV": -4.86, "lower_mark_eV": -5.6, "upper_mark_eV": -4.1}}, "shares_within_0.3_eV_of_the_valence_band_top_percent": {"Am 5f": 94, "Br 4p": 3, "At 6p": 2, "Am 6d": 1, "the rest": 1}, "shares_within_0.3_eV_of_the_conduction_band_bottom_percent": {"Am 6d": 76, "Br 4p": 6, "Am 5f": 3, "At 6p": 1, "the rest": 13}, "shares_of_the_highest_filled_state_percent": {"Am 5f": 87, "At 6p": 9, "Br 4p": 4}, "shares_of_the_lowest_empty_state_percent": {"Am 6d": 83, "Br 4p": 6, "Am 5f": 1, "the rest": 9}, "other_spins_edge_below_the_valence_band_top_eV": 2.5, "other_spins_edge_above_the_conduction_band_bottom_eV": 0.61, "top_and_bottom_have_opposite_spins": false}, "ground_state": {"method": "r²SCAN+rVV10", "program": "our DFT code", "energy_above_hull_meV_per_atom": 74, "magnetic_order": "ferromagnetic", "kind_of_order_is_decided_in_this_method": false}, "notes_on_the_results": {"notes": ["Part of Am 6d lies far down, among the s bands, which pull its lower mark down to −16.6 eV, and can pull its centre too, which comes out at −6.19 eV, so neither is given as a value.", "The remaining notes are on the crystal's structure and ground state.", "The magnetic order is undecided, since the lowest states are too close to rank with confidence."]}, "run_times": {"this_property": ["Our DFT code, r²SCAN+rVV10 single point with density of states (12 atoms, 192 k-points, 588-point k-mesh for the density of states, spin-polarised): 2.6 min on 16 vCPUs (Intel Xeon)."]}}